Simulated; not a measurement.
{"formula": "C4H4ON2S", "space_group": "P-1", "property": "relaxed structure and formation energy", "method": {"name": "r²SCAN+rVV10", "program": "dft", "known_error": "On molecular and organic crystals with hydrogen in our tests, none with a Hubbard U, it put 14 formation energies 0.1 eV per atom below their measured enthalpies, and made volumes 5% too small, on average. Its competing phases and elements may have used any of our builds. Put on one zero, their energies agreed within 0.13 meV per atom in nine of ten, but about one magnetic run in fifty ended in another state."}, "notes": ["A learned potential took the relaxation's first steps, and DFT finished it. No distortion of lower symmetry was looked for, except any that an order of spins or orbitals brings, so the crystal may be unstable against one.", "The hull is built from a list of measured and predicted phases of these elements, in the same method. Most of those were relaxed by a learned potential and then loosely by DFT, which in a few left the potential's cell as it was.", "The formation energy leaves out zero-point energy, which matters with so much hydrogen, and in our tests those of compounds rich in N–H bonds lay 0.06 to 0.19 eV per atom below their measured enthalpies.", "The cohesive energy is relative to free atoms, and not to free molecules.", "An organic compound can lie far above the hull and still keep, since its bonds change only over high barriers.", "A label such as C1 counts that element's sites, in the structure's order.", "The formation energy is relative to graphite, H₂ molecules, O₂ molecules, N₂ molecules and orthorhombic S₈.", "In a crystal of molecules, the gap in r²SCAN+rVV10 was typically 35 to 45% narrower than by G₀W₀ in our tests."], "values": {"formation_energy_eV_per_atom": -0.245, "energy_above_hull_meV_per_atom": 139, "cohesive_energy_eV_per_atom": 4.89, "band_gap_eV": 3.18, "gap_is_direct": false, "least_direct_gap_eV": 3.29, "density_g_per_cm3": 1.7, "volume_Å3_per_atom": 10.4, "magnetic_order": "none", "dimensions_of_bonding": 0, "is_polar": false, "nearest_neighbours_Å": {"H–N": 1.03, "C–H": 1.08, "C–O": 1.24, "C–N": 1.35, "C–S": 1.68}, "neighbours": {"C1": "1 H at 1.08 Å, 1 C at 1.35 Å and 1 N at 1.36 Å (C–C–N 122°)", "C2": "1 O at 1.24 Å, 1 N at 1.40 Å and 1 C at 1.43 Å", "C3": "1 H at 1.08 Å and 2 C at 1.35 and 1.43 Å (C–C–C 119°)", "C4": "2 N at 1.35 Å (116° apart) and 1 S at 1.68 Å", "H1 and H4": "1 C at 1.08 Å", "H2": "1 N at 1.04 Å, facing 1 O at 1.75 Å (N–H···O 174°)", "H3": "1 N at 1.03 Å, facing 1 S at 2.27 Å (N–H···S 166°)", "O": "1 C at 1.24 Å", "N1 and N2": "1 H at 1.03 to 1.04 Å and 2 C at 1.35 to 1.40 Å (C–N–C 123 to 126°)", "S": "1 C at 1.68 Å"}, "lowest_mixture_of_other_formulas": [{"formula": "C", "share_of_atoms": 0.309}, {"formula": "NH4CH2O2N", "space_group": "Ibam", "share_of_atoms": 0.262, "formation_energy_eV_per_atom": -0.731, "structure_is_from": "the Materials Project"}, {"formula": "(NH4)2S5", "space_group": "P2_1/c", "share_of_atoms": 0.223, "formation_energy_eV_per_atom": -0.3, "structure_is_from": "the Materials Project"}, {"formula": "(NH4)2SO4", "space_group": "Pna2_1", "share_of_atoms": 0.134, "formation_energy_eV_per_atom": -0.92, "structure_is_from": "the Materials Project"}, {"formula": "N2", "space_group": "P4_2/mnm", "share_of_atoms": 0.071, "formation_energy_eV_per_atom": -0.047, "structure_is_from": "the Materials Project"}], "energy_above_that_mixture_meV_per_atom": 139}, "measured": ["Measured at 90 K: a = 4.243 Å, b = 5.965 Å, c = 10.580 Å, α = 105.74°, β = 94.91° and γ = 91.93° (Jha et al., Acta Crystallographica B, 2020; COD 2022072). The relaxed volume is 2.6% smaller. In the measured cell, the relaxed fractional coordinates put every atom within 0.08 Å of its measured place.", "Measured: volume 10.69 Å³/atom (100 K, diffraction).", "Measured: volume 10.68 Å³/atom (90 K, diffraction)."], "structure": {"cell": {"a": 4.211, "b": 5.929, "c": 10.444, "alpha": 105.77, "beta": 94.18, "gamma": 92.48}, "sites": [["C", "2i", 0.0635, 0.3559, 0.1992], ["C", "2i", 0.1354, 0.6779, 0.3974], ["C", "2i", 0.2102, 0.4484, 0.3231], ["C", "2i", 0.2173, 0.3011, 0.7947], ["H", "2i", 0.1015, 0.1822, 0.1376], ["H", "2i", 0.1427, 0.0471, 0.6149], ["H", "2i", 0.2631, 0.6014, 0.9494], ["H", "2i", 0.3781, 0.3529, 0.3682], ["O", "2i", 0.2478, 0.781, 0.5121], ["N", "2i", 0.0832, 0.2122, 0.6684], ["N", "2i", 0.1435, 0.5213, 0.8575], ["S", "2i", 0.4551, 0.1468, 0.8708]], "relaxed_in": "r²SCAN+rVV10", "before_relaxation": {"source": "a measured one from the Crystallography Open Database", "space_group": "P-1", "cell": {"a": 4.243, "b": 5.965, "c": 10.58, "alpha": 105.74, "beta": 94.91, "gamma": 91.93}, "sites": [["C", "2i", 0.066, 0.3562, 0.1998], ["C", "2i", 0.1333, 0.6778, 0.3965], ["C", "2i", 0.2105, 0.4482, 0.3231], ["C", "2i", 0.2166, 0.3024, 0.7957], ["H", "2i", 0.0967, 0.1829, 0.1394], ["H", "2i", 0.1342, 0.0572, 0.6197], ["H", "2i", 0.255, 0.5969, 0.9466], ["H", "2i", 0.373, 0.3587, 0.3697], ["O", "2i", 0.2429, 0.7789, 0.5103], ["N", "2i", 0.0833, 0.2127, 0.67], ["N", "2i", 0.1421, 0.5209, 0.8576], ["S", "2i", 0.4563, 0.1489, 0.8712]]}}, "notes_on_the_results": {"notes": ["The strongest bonds, judged by their lengths, form separate C₄H₄ON₂S groups, and the shortest contact between those is H–O at 1.75 Å. Between atoms other than H it is O–N at 2.78 Å.", "Another structure of this formula, a measured one (COD 4506048) in space group P2_1/c, made of separate C₄H₄ON₂S molecules whose atoms are bonded differently, lies 7 meV per atom below the crystal. That structure has a formation energy of −0.252 eV per atom and 10.5 Å³ per atom, and is listed with 48 atoms in its primitive cell. On its own mesh of k-points, that structure's gap is 2.6 eV in r²SCAN+rVV10.", "No moments survive from a start with parallel spins.", "The band gap is indirect, from a point near k = (−0.5, 0.17, 0.3) to the zone-boundary point k = (0.5, −0.5, 0). The least direct gap lies at a point near k = (−0.4, 0.39, 0.14). Here k is in the reciprocal axes of the conventional cell."]}, "run_times": {"relaxation_and_ground_state": ["The learned potential PET-MAD, first guess at the structure, which DFT may not use (24 atoms): 14 s on 4 vCPUs (Intel Xeon).", "r²SCAN+rVV10 single point (24 atoms, 36 k-points, spin-polarised): 8 s on 16 vCPUs (AMD EPYC).", "r²SCAN+rVV10 relaxation, 2 runs (24 atoms): 9 s (180 k-points, 2 steps) and 17 s (36 k-points, 13 steps) on 16 vCPUs (AMD EPYC).", "r²SCAN+rVV10 single point with band energies, 3 runs (24 atoms, 40 k-points): from 8 s (bands at 45 k-points) to 12 s (bands at 66 k-points) on 16 vCPUs (AMD EPYC), summing to 29 s.", "Together these used 18 vCPU-minutes."]}}